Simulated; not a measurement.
{"title": "Diffusion of Ti through NiSi, by Ni vacancies", "series": ["Guests in NiSi, on the Ni site", "Ti in silicides, on a metal's site"], "method": "Plane-wave PAW DFT in our DFT code, in a neutral periodic cell of the ideal crystal, of fixed size, at 0 K, with no zero-point energy or spin–orbit coupling. The learned potential PET-MAD-S 1.6 proposed starting structures, and gives none of the values. r²SCAN relaxed them with quicker settings: a 2×2×2 k-mesh, a smearing of 0.2 eV, coarser grids, larger cores for a host's late metals, and plane waves that fade out around 390 eV. r²SCAN's energies are single points at those structures, on a 6×6×6 mesh (interpolated from a coarser one) with that cutoff at 510 eV and a search for lower electronic and magnetic states, and are extrapolated from a smearing of 0.1 eV to none. PBEsol, RPBE and optB86b-vdW gave single points on the coarse mesh, with spin only where r²SCAN has moments and with those structures stretched to each one's own lattice, and take r²SCAN's correction for the mesh.", "search": "The potential found 26 forms and tried 99 paths between them. r²SCAN then made 22 relaxations, screened the saddles that could matter by single points, and made 11 climbing-image elastic bands, from bent starts. No saddle's vibrations were calculated. The search allows one vacancy, within 4.8 Å of the guest, and at most one host atom on a wrong site, so it leaves out clusters of vacancies. This is diffusion through the perfect lattice, while in a real film grain boundaries are often much faster.", "definitions": "The migration barrier is the highest saddle of the lowest path found on which the guest can travel without end, over the defect's lowest form. The pair has to travel as a whole, so the vacancy must also get round the guest, or leave it and come back. A binding energy is positive where the two attract. The activation energies are the highest saddle over the lone guest on its site, with and without the cost of making the vacancy, and hold at low temperature while few guests are paired. But where a vacancy costs less than the binding energy, most guests on these sites are paired in equilibrium, so the one with equilibrium vacancies counts from the pair, and equals the migration barrier. Clusters aren't allowed for. A guest that prefers another sort of site has to pay that difference too. A removed host atom goes to a reservoir at either of two limits. Each is where the host meets that pure element (face-centred cubic Ni; diamond-cubic Si) or, if that comes first, where the other element's vacancies cost nothing. Each method has its own limits, which are named as in r²SCAN. These are outer bounds, which ignore antisites, the host's other compounds and any that the guest would form. A relaxation volume is by how much the defect would swell the crystal at a fixed shape (which the bulk modulus also assumes), and directions are on the conventional cell's three axes.", "known_errors": "Against measurements, the main method's activation energies with equilibrium vacancies, taken at a pure element's chemical potential or midway between the two and not at these records' narrower limits, were 51% off on average (2.25 eV, and at worst 101% too high, for Mo in MoSi₂) for 10 cases in TiC, ZrC, NbC, NiAl, MoSi₂, TiSi₂, CoSi₂ and TiN, and 9 were too high. That misses our mark for the values. The other functionals erred alike. The cell's size and the search's limits explain a part. The rest, which wasn't tested, is probably that real samples are off stoichiometry, and diffuse by clusters of defects or along boundaries. So diffusion in a real film may be many decades faster. The barrier wasn't checked apart from the other terms. In tests, a final mesh 1.6 times as dense moved 9 barriers by 0.01 eV on average (0.4% of their size, and 0.03 eV at most), and 21 vacancies' formation energies by 0.03 eV on average (1.4% of their size, and 0.13 eV at most). Cells of twice the size moved 14 barriers by 0.09 eV on average (3.0% of their size, and 0.39 eV at most), and 12 vacancies' formation energies by 0.07 eV on average (2.3% of their size, and 0.29 eV at most). VASP in our DFT code's place moved 7 barriers by 0.01 eV on average (0.3% of their size, and 0.02 eV at most), and 4 vacancies' formation energies by 0.01 eV on average (0.3% of their size, and 0.02 eV at most). The search can miss a lower path or form. Of 53 routes that a test searched again, twice as hard and with other potentials, 4 ended with a saddle or a resting form over 0.1 eV lower, and 2 with one that much higher, by up to 23% of the barrier. Binding energies are less sure in proportion. The denser mesh moved 7 of them by 0.03 eV on average (9% of their size, and 0.06 eV at most), and the larger cells moved 10 by 0.04 eV (10%, and 0.14 eV at most).", "doubts": ["Some of these results are doubtful; see the notes after them."], "host": {"name": "NiSi", "structure": "MnP type", "space_group": "Pnma (62)", "r²SCAN lattice constants, Å": [5.113, 3.343, 5.57], "r²SCAN bulk modulus, GPa": 182, "supercell": "96 sites, at least 11.14 Å from their images", "formation energy, eV per atom": {"r²SCAN": -0.47, "PBEsol": -0.59, "RPBE": -0.46, "optB86b-vdW": -0.49}, "r²SCAN mean Bader charges, e": {"Ni": -0.53, "Si": 0.53}, "r²SCAN chemical potentials, in eV from the pure elements'": {"Ni-rich": {"Ni": 0.0, "Si": -0.95}, "Si-rich": {"Ni": -0.95, "Si": 0.0}}}, "values": {"migration barrier, eV": {"r²SCAN": 2.13, "PBEsol": 2.17, "RPBE": 1.92, "optB86b-vdW": 2.08}, "vacancy's formation energy, eV": {"against pure Ni": {"r²SCAN": 2.06, "PBEsol": 2.07, "RPBE": 1.89, "optB86b-vdW": 1.93}, "Ni-rich": {"r²SCAN": 2.06, "PBEsol": 2.07, "RPBE": 1.89, "optB86b-vdW": 1.93}, "Si-rich": {"r²SCAN": 1.11, "PBEsol": 0.89, "RPBE": 0.97, "optB86b-vdW": 0.95}}, "activation energy with equilibrium vacancies, eV": {"Ni-rich": {"r²SCAN": 3.95, "PBEsol": 4.01, "RPBE": 3.62, "optB86b-vdW": 3.81}, "Si-rich": {"r²SCAN": 3.0, "PBEsol": 2.83, "RPBE": 2.7, "optB86b-vdW": 2.83}}, "binding energy of the lowest pair, eV": {"r²SCAN": 0.24, "PBEsol": 0.23, "RPBE": 0.2, "optB86b-vdW": 0.21}, "activation energy at a fixed concentration of vacancies, eV": {"r²SCAN": 1.89, "PBEsol": 1.94, "RPBE": 1.73, "optB86b-vdW": 1.87}, "r²SCAN binding energy of a pair 4.18 Å apart, partly with the quicker settings, eV": 0.16, "the path's highest hop that moves the guest": {"in which": "the guest moves 2.21 Å", "its top over the lowest pair, eV": {"r²SCAN": 0.88, "PBEsol": 0.72, "RPBE": 0.85, "optB86b-vdW": 0.87}}, "directions": "That barrier is for travel along [0 1 0] or any equivalent. A vacancy that goes further than 4.8 Å from the guest wasn't tried, and might open more directions at that barrier.", "migration barrier in all three dimensions (an upper bound), eV": {"r²SCAN": 2.7, "PBEsol": 2.61, "RPBE": 2.39, "optB86b-vdW": 2.53}, "agreement": "r²SCAN, PBEsol, RPBE and optB86b-vdW put the migration barrier from 1.92 to 2.17 eV, a spread of 12% of r²SCAN's value."}, "rates": {"about": "Each is log₁₀ of a rate in s⁻¹, as ν exp(−E/kT) with that functional's energy. ν is 6.2 THz, the frequency in a sine-shaped well of the limiting hop's r²SCAN height, length and mass. That leaves out the entropy and the number of equivalent hops, which can add two or more decades, and an error of 0.1 eV is 0.75 decades at 400 °C.", "one pair's passages over the highest saddle": {"100 °C": {"r²SCAN": -15.9, "PBEsol": -16.5, "RPBE": -13.2, "optB86b-vdW": -15.3}, "400 °C": {"r²SCAN": -3.1, "PBEsol": -3.5, "RPBE": -1.6, "optB86b-vdW": -2.8}, "800 °C": {"r²SCAN": 2.8, "PBEsol": 2.6, "RPBE": 3.8, "optB86b-vdW": 3.0}}}, "the lowest form, in r²SCAN": {"form": "The guest is on a site of Ni, 0.27 Å from its centre. Empty site: Ni (4.1 Å from the guest).", "guest's nearest atoms' distances, Å": {"Si": [2.42, 2.48, 2.49, 2.54, 2.54, 2.54], "Ni": [2.54, 2.58, 2.68, 2.85]}, "guest's Bader charge, e": 1.27, "guest's Bader volume, Å³": 9.3, "guest's moment, μB": 0.0, "relaxation volume, Å³": 3.8, "atoms around the guest (x y z from it, Å)": "Si 1.95 0.09 1.44; Si 1.13 -1.56 -1.57; Si -1.57 1.89 0.41; Ni -2.40 0.01 -0.82; Si 1.10 1.70 -1.54; Si -1.63 -1.93 0.34; Si -0.70 0.08 -2.45; Ni 0.21 -1.69 1.94; Ni 0.22 1.83 1.95; Ni 2.73 0.09 -0.83; Ni 0.18 -3.16 -0.24; Si -0.72 0.07 3.10; Ni 0.15 3.33 -0.24"}, "the highest saddle, in r²SCAN": {"on a hop in which": "an atom of Ni moves 2.06 Å", "that atom's nearest atoms' distances, Å": {"Si": [2.09, 2.16, 2.16, 2.53], "Ni": [2.45, 2.65], "Ti": [2.71]}, "guest's nearest atoms' distances, Å": {"Si": [2.45, 2.49, 2.5, 2.53, 2.58, 2.63, 2.95], "Ni": [2.7, 2.71, 2.89]}, "guest's Bader charge, e": 1.28, "guest's Bader volume, Å³": 10.0, "guest's moment, μB": 0.0, "relaxation volume, Å³": 8.6, "atoms around the guest (x y z from it, Å)": "Si -1.68 1.78 0.14; Si -1.61 -1.88 0.28; Si 2.21 -0.10 1.16; Si 1.04 1.54 -1.71; Si 1.04 -1.68 -1.66; Si -0.76 -0.08 -2.51; Ni -2.49 -0.11 -1.02; Ni 0.69 0.51 2.57; Ni 2.70 -0.07 -1.04; Si -1.15 -0.46 2.68; Ni 0.08 3.18 -0.47; Ni 0.08 -3.32 -0.41"}, "path": {"about": "Energies here are r²SCAN's with the quicker settings, over form A, which is the lowest with the final ones. These hops can be repeated without end, and each round advances the guest by 1.67 Å along [0 1 0] on average.", "forms": {"A": {"energy, eV": 0.0, "form": "The guest is on a site of Ni, 0.27 Å from its centre. Empty site: Ni (4.1 Å from the guest)."}, "B": {"energy, eV": 0.16, "form": "The guest is on a site of Ni, 0.29 Å from its centre. Empty site: Ni (2.4 Å from the guest)."}, "C": {"energy, eV": 1.65, "form": "The guest is on a site of Ni, 0.36 Å from its centre. Empty or shared sites: Ni (2.4 Å from the guest), Ni (2.4 Å from the guest). An atom of Ni (2.9 Å from the guest) lies off the sites, 2.12 Å from an atom of Si."}}, "hops": [{"from": "B", "to": "C", "in which": "an atom of Ni moves 2.06 Å", "top, eV": 2.13}, {"from": "C", "to": "B", "in which": "an atom of Ni moves 2.06 Å", "top, eV": 2.13}, {"from": "B", "to": "B", "in which": "the guest moves 2.21 Å", "top, eV": 0.89}]}, "notes_on_the_results": {"doubts": ["A host atom's hop limits the path, and atoms can take wrong sites well under its top. Cycles with two host atoms on wrong sites weren't tried, so the barrier is an upper bound."]}, "run_times": ["r²SCAN relaxation of the perfect supercell, in our DFT code (96 atoms): 26 s on 16 vCPUs (AMD EPYC).", "r²SCAN single points at the full cutoff, on the fine mesh with a search for lower electronic states, and on the coarse mesh, in our DFT code, 10 runs (95 to 96 atoms): 656 to 1,910 s each on 16 vCPUs (AMD EPYC, Intel Xeon).", "single points in PBEsol, RPBE, optB86b-vdW, in our DFT code, 4 runs (95 to 96 atoms): 66 to 792 s each on 8 vCPUs (AMD EPYC).", "relaxations of a reference crystal or molecule in each functional, in our DFT code, 8 runs (1 to 8 atoms): 6 to 66 s each on 8 vCPUs (AMD EPYC).", "a search for forms and paths with the learned potential PET-MAD-S 1.6, which only proposes structures (95 atoms): 1,548 s on 8 vCPUs (AMD EPYC).", "a stretch of the search for the lowest path, which is many r²SCAN relaxations and elastic bands, in our DFT code, 2 runs (95 atoms): 431 to 2,850 s each on 16 vCPUs (AMD EPYC).", "a search for single sites' forms with the learned potential PET-MAD-S 1.6, which only proposes structures, 2 runs (95 to 96 atoms): 65 to 270 s each on 4 vCPUs (AMD EPYC, Intel Xeon).", "r²SCAN relaxations of one site, in our DFT code, 2 runs (95 to 96 atoms): 79 to 86 s each on 8 vCPUs (AMD EPYC)."]}